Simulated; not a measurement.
{"formula": "KSi2P3", "space_group": "C2/c", "property": "point defect", "of": {"defect": "C on P's site", "site": ["P", "8f", 0.1487, 0.3197, 0.8162]}, "method": {"name": "r²SCAN supercell at one k-point, searched from several starting structures in PBEsol, corrected for its size, and set against HSE06's band edges", "program": "VASP 6.6.1, with our DFT code for the band edges and the permittivity, and pydefect 0.10.1 for the correction", "known_error": "Twenty-four acceptors' levels were 0.26 eV from measured ones on average, and mostly too deep, and localised holes were up to 0.8 eV too deep; formation energies were 0.5 eV off for Schottky and Frenkel pairs, nearly all in halides, and a like calculation of neutral oxygen vacancies was 0.8 eV off."}, "notes": ["The remaining notes are on the crystal's structure and ground state.", "The gap in r²SCAN is typically 20 to 30% too narrow, by our tests."], "caution": "Some of these results are doubtful; see the notes after them.", "structure": {"cell": {"a": 10.17, "b": 10.169, "c": 21.15, "beta": 96.91}, "sites": [["K", "8f", 0.0791, 0.1877, 0.0678], ["K", "8f", 0.1703, 0.4371, 0.432], ["Si", "4e", 0, 0.0605, 0.25], ["Si", "4e", 0, 0.5643, 0.25], ["Si", "8f", 0.0311, 0.1876, 0.874], ["Si", "8f", 0.2191, 0.4376, 0.6265], ["Si", "8f", 0.2481, 0.1876, 0.75], ["P", "8f", 0.0786, 0.3129, 0.5637], ["P", "8f", 0.1019, 0.4306, 0.185], ["P", "8f", 0.1155, 0.0554, 0.6838], ["P", "8f", 0.1345, 0.1942, 0.3151], ["P", "8f", 0.1487, 0.3197, 0.8162], ["P", "8f", 0.1719, 0.0624, 0.9364]], "relaxed_in": "r²SCAN", "starting_structure": "a measured one from the Crystallography Open Database"}, "values": {"host_band_gap_eV": 1.68, "stable_charges": [0, -1], "further_charges_may_be_stable": true, "transition_levels": [{"charges": "0/-1", "above_valence_band_eV": 0.79, "below_conduction_band_eV": 0.89, "kind": "hole localised at the defect"}], "formation_energy_with_fermi_level_at_valence_band_top_eV": {"+1": 2.32, "0": 1.75, "-1": 2.54}, "formation_energy_with_fermi_level_in_mid_gap_eV": 1.7, "growth_for_these_energies": {"favours_the_defect": "most", "chemical_potentials_from_elements_at_0_K_eV": {"C": -0.2, "P": -0.26}, "in_equilibrium_with": ["solid K₃P₇ (structure by analogy)", "solid K₂SiP₂ from the Materials Project", "solid SiC from the Materials Project"]}, "unpaired_electrons": {"0": 1, "-1": 0}, "capture_of_a_carrier": {"charge_before": 0, "captures": "electron", "zero_phonon_line_eV": 0.89, "relaxation_energy_eV": 0.36, "mean_phonon_energy_meV": 46, "huang_rhys_factor": 7.8, "classical_barrier_to_nonradiative_capture_eV": 0.19, "emission_peak_if_radiative_eV": 0.53, "emission_width_at_300_K_eV": 0.36}}, "ground_state": {"method": "r²SCAN", "program": "our DFT code", "energy_above_hull_meV_per_atom": 0, "magnetic_order": "none"}, "notes_on_the_results": {"notes": ["Charges from +1 to −1 were calculated, in a supercell of 96 atoms whose images lie 10.2 Å apart. There, at one mean-value k-point, away from Γ, VASP relaxed nine defect structures with PBEsol, and then, with r²SCAN, the best at each charge that the defect held. A relaxation stops, often at its first step in the second functional, once it is predicted to gain under 4 meV more in the first or 8 meV in the second, and that gain is counted. One that runs out of steps may have up to 50 meV left. The size correction (after Kumagai and Oba) uses a static permittivity of 8.9 to 11.3 by axis. Of three sites it is on the one that is lowest at a charge of −1, by 0.05 and 1.50 eV in PBEsol. Its other charges were started only there, and on another site its levels may differ. Of the six sites that P has, only three were calculated.", "Aligned by the mean electrostatic potential, HSE06's valence-band top lies 0.31 eV below r²SCAN's, and its conduction-band bottom 0.13 eV above r²SCAN's, whose gap is 1.24 eV with the supercell's settings. Unless it is said below, a deep level stays put while those edges move, so its depth changes by that edge's shift.", "At the level (0/−1) the hole is localised on a single C (one with 3 Si neighbours). Its energy is taken from the orbital that it empties, in the distorted cell with that orbital filled, since r²SCAN would spread it out, and moves with the valence-band top from r²SCAN to HSE06. It isn't known whether the defect can turn positive, since no starting structure put a second hole into the first one's distortion.", "At a charge of −1, it has 3 Si at 1.84 Å, where P had 3 Si at 2.26 Å, and lies 0.4 Å off the site. At a charge of 0 the defect has the localised hole. 47% of its orbital is on one C, with 14% on one P nearby. The C's 3 bonds to Si, of 1.84 Å, lengthen by 0.04 Å.", "At a charge of 0 the defect can capture an electron from the conduction-band bottom, which frees 0.89 eV. The atoms then move, by 2.4 amu^½ Å in mass-weighted distance, and give 0.36 eV to phonons, so the emission peaks at 0.53 eV. Of that relaxation, 0.06 eV is the correction for the cell's size, mostly for the ions' polarisation beyond it. The motion and its forces are only those within the cell. By the forces that set off that motion, the phonons' mean energy is 46 meV, and so the Huang–Rhys factor is 7.8. That makes the band 0.30 eV wide at half its height in the cold, and 0.36 eV at 300 K. The two states' parabolas cross 0.19 eV up, which is the classical barrier to capture without light. Any error in HSE06's gap passes into these energies. Stiff modes rule the phonons' mean energy, so the Huang–Rhys factor is a lower bound. In our tests in GaN, this method's emission peaks were 0.15 to 0.9 eV too low.", "At a charge of +1, where it isn't stable, the last carriers may be the band's own, which only so small a cell holds near the defect. Only the nearest neighbours are listed, so longer bonds may be left out."]}, "run_times": {"this_property": ["Our DFT code, r²SCAN single point (48 atoms, 15 k-points): 9 s on 16 vCPUs (AMD EPYC).", "Our DFT code, HSE06 single point with band energies (48 atoms, 9 k-points, bands at 1 k-point): 3.2 min on 32 vCPUs (Intel Xeon).", "Our DFT code, r²SCAN single point with band energies (48 atoms, 18 k-points, bands at 4 k-points): 28 s on 4 vCPUs (Intel Xeon 6975P-C).", "Our DFT code, r²SCAN DFPT Γ-point phonons, permittivity and Born charges with their ground state (48 atoms, 24 k-points, further k-points of its own for the field's response): 5.1 min on 16 vCPUs (AMD EPYC).", "pydefect, finite-size charge corrections, 17 runs: 2 to 4 s each on 4 vCPUs (AMD EPYC), summing to 43 s.", "Its runs, timed or not, include those on the perfect crystal, and any on an element, but not those behind its hull of competing phases."]}}